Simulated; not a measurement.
{"formula": "RuTa2O7F", "space_group": "Cmmm", "property": "effective masses", "method": {"name": "r²SCAN without spin–orbit coupling or phonons, as the bare bands' conductivity masses, averaged over each edge's carriers at 300 K", "program": "The DFT code and BoltzTraP2 26.3.1", "known_error": "We have no test on magnets or on bands as narrow as its electrons', whose masses depend strongly on the functional, and whose real carriers often hop as small polarons."}, "notes": ["A carrier's mass is the harmonic mean over directions.", "The distance to the next band is the least at one k-point, among the states within 0.1 eV of the edge.", "Spin–orbit coupling on its heavy atoms can change the masses markedly.", "The moments are held in their order, which a real crystal may have lost at 300 K. Another order, even of nearly the same energy, can halve or double a heavy mass.", "Values are capped at 50 mₑ. A heavier mass is only rough, and the interpolation's noise can make it far too light.", "The remaining notes are on the crystal's structure and ground state.", "The magnetic orders were compared without spin–orbit coupling, which is strong on Ru, and can change which is lowest.", "r²SCAN can choose the wrong magnetic order, or give one to a crystal that really has none."], "caution": "Some of these results are doubtful; see the notes after them.", "structure": {"cell": {"a": 6.441, "b": 10.538, "c": 3.794}, "sites": [["Ru", "2a", 0, 0, 0], ["Ta", "4i", 0, 0.3034, 0], ["O", "2d", 0, 0, 0.5], ["O", "4j", 0, 0.3201, 0.5], ["O", "8p", 0.1873, 0.1464, 0], ["F", "2b", 0.5, 0, 0]], "relaxed_in": "r²SCAN", "starting_structure": "a calculated one, made by putting other elements into a structure from the Materials Project or the Crystallography Open Database and relaxing it with the learned potential PET-OMat"}, "values": {"electron_mass_mₑ": 6.3, "electron_masses_by_direction_mₑ": {"along a": 3.3, "along b": 5.9, "along c": "over 50"}, "electron_density_of_states_mass_mₑ": 9.1, "effective_density_of_conduction_states_at_300_K_per_cm3": 6.9e+20, "distance_to_the_next_conduction_band_of_its_spin_eV": 0.54, "hole_mass_mₑ": 1.4, "hole_masses_by_direction_mₑ": {"along c": 0.51, "along a": 6.0, "along b": "over 50"}, "hole_density_of_states_mass_mₑ": 4.8, "effective_density_of_valence_states_at_300_K_per_cm3": 2.6e+20, "distance_to_the_next_valence_band_of_its_spin_eV": 0.0}, "ground_state": {"method": "r²SCAN", "program": "dft", "energy_above_hull_meV_per_atom": 15, "magnetic_order": "antiferromagnetic"}, "notes_on_the_results": {"notes": ["Electrons: 3.29 mₑ along a, 5.86 along b and 910 along c, with a harmonic mean of 6.30. Their density-of-states mass, with all bands and valleys, is 9.11 mₑ. At the edge's own wavevector, the next band of its spin lies 1.15 eV higher. Among the states within 0.1 eV of the edge, that vertical distance falls to about 0.54 eV.", "Holes: 0.51 mₑ along c, 6.05 along a and 58 along b, with a harmonic mean of 1.39. Their density-of-states mass, with all bands and valleys, is 4.81 mₑ. At the edge's own wavevector, the next band of its spin lies 0.20 eV lower. Among the states within 0.1 eV of the edge, that vertical distance falls to zero.", "The gap of these bands, 0.50 eV, is well under HSE06's, 1.84, so their edges may be other states than the real ones, or have other shapes.", "The magnetic cell is twice as large as the crystal's primitive cell. That folds the bands, so the next band can be the same one, brought from another wavevector.", "The remaining notes are on the crystal's structure and ground state.", "Without a U, the gap in r²SCAN of a compound with moments on an open d shell can be several times too narrow."]}, "run_times": {"this_property": ["r²SCAN single point with band energies, 5 runs (22 atoms, 144 k-points, spin-polarised): from 15 s (bands at 48 k-points) to 87 s (bands at 320 k-points) on 16 vCPUs (AMD EPYC), summing to 4.0 min.", "BoltzTraP2, band interpolation and Boltzmann transport (22 atoms, 6 bands, 548 irreducible k-points): 8 s on 4 vCPUs (AMD EPYC).", "Together these used 64 vCPU-minutes."]}}